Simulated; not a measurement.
{"formula": "YbSe", "space_group": "Fm-3m", "property": "the elastic constants, and the bulk, shear and Young's moduli", "method": {"name": "small strains, starting from the crystal as relaxed in rev-vdW-DF2", "program": "VASP 6.6.1", "run_in": "rev-vdW-DF2", "as_run": ["VASP strained the relaxed crystal, in rev-vdW-DF2."], "in_general": "The cell is strained slightly along each independent direction, its atoms are relaxed, and the elastic constants are read from the stresses, in the ground state's own method and magnetic order. The moduli are Hill's means for a dense polycrystal at 0 K. They say how a perfect crystal gives at first, and nothing of when it yields or breaks. Our DFT code, VASP or ABINIT gives the forces and stresses, and our own scripts fit the constants to them. Outside our DFT code they also relax the atoms, and they correct VASP's stress for its cutoff."}, "notes": ["VASP strained the relaxed crystal, in rev-vdW-DF2."], "structure": {"cell": {"a": 5.796}, "sites": [["Yb", "4a", 0, 0, 0], ["Se", "4b", 0.5, 0.5, 0.5]], "relaxed_in": "rev-vdW-DF2", "starting_structure": "a measured one from the Crystallography Open Database"}, "values": {"bulk_modulus_in_GPa": 56, "shear_modulus_in_GPa": 42, "Young's_modulus_in_GPa": 101}, "notes_on_the_results": {"notes": ["Elastic constants in GPa (atoms relaxed under strains of about 2%): C₁₁ = 150, C₁₂ = 8.7, C₄₄ = 29.4.", "A polycrystal, by Hill's mean: bulk modulus 56.0 GPa, shear modulus 42.2 GPa, Young's modulus 101 GPa, Poisson's ratio 0.20."]}, "run_times": {"this_calculation": ["The learned potential PET-OMat, finite-difference Hessian to precondition DFT's relaxation, 2 runs (2 atoms): 1 s each on 4 vCPUs (AMD EPYC).", "VASP, rev-vdW-DF2 relaxation in a fixed cell for the elastic constants, 2 runs (2 atoms, 20×20×20 k-mesh, 1 step): 2.6 to 2.8 min each on 16 vCPUs (Intel Xeon).", "Together these used 87 vCPU-minutes."]}}